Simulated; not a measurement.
{"material": "amorphous Si₇₆B₁₈Ti₆ oxide", "family": "silicate glasses and oxynitrides", "design": {"base": "Si", "second": "B", "second_percent": 18, "third": "Ti", "third_percent": 6, "fourth": null, "fourth_percent": 0, "nitrogen": 0}, "nominal_atomic_percent": {"B": 6.19, "O": 65.64, "Si": 26.12, "Ti": 2.06}, "method": "The learned potential PET-MAD-S 1.6 cooled 6 melts of about 99 atoms (starting temperature 4500 K) at 120 K/ps, with its pressure corrected to DFT's, to 45% of their starting temperature, and then to 300 K in a few ps. r²SCAN+rVV10 then relaxed each glass's atoms and volume at 0 K. Springs kept the hot anions from pairing. So fast a quench leaves more disorder than a real glass has, and the composition may really crystallise or unmix. VASP then calculated the cells in r²SCAN+rVV10 at one k-point, without spin. A cell counts as relaxed if no force is over 0.15 eV/Å. A learned potential proposes how the ions follow a strain or a field, and directions in which it slides are pinned. That can leave one cell's modulus a fifth too high. The moduli are Voigt's averages, an upper bound. Neighbours are counted within 1.32 times the cation's usual distance to its three nearest anions, and their means are over the cations. The mean bond length averages each kind of bond's median. The formation energy is from the elements' crystals and molecules, whose runs had their own cutoff and k-meshes, with no correction. The electrons' responses are plain r²SCAN's. The spectrum is of independent electrons on a finer mesh, with the empty bands raised by HSE06's shift. Tauc's line is fitted where α is 30,000 to 100,000 per cm, and no gap is given where it ends well below the cells' lowest transitions. The index is at 633 nm, from ε∞ in a finite field, with that spectrum's dispersion.", "check_against_measurements": {"summary": "Against measurements on dense films and bulk glasses of oxides and oxynitrides, this method's mean error, and its root-mean-square error in a change, were: density 1% low and 5% (45 cases); Young's modulus 18% low and 21% (29 cases); index 1% high and 3% (34 cases); dielectric constant κ 3% low and 37% (76 cases); Tauc gap 13% low and 23% (31 cases, and 1 with no value). Over amorphous materials of all sorts, they were 1% high and 2% for 50 bond lengths, and 1% high and 13% for 53 coordination numbers. No formation energy or thermal conductivity was compared.", "properties": {"density": {"bar": "met", "least_change_taken_as_resolved": "12%"}, "Young's modulus": {"bar": "missed, with an error in a change of 21% (23% among films), against a bar of 11% and 64% for predicting no change", "least_change_taken_as_resolved": "26%"}, "refractive index": {"bar": "missed, with an error in a change of 4.1% among films, against a bar of 3.5% and 19% for predicting no change", "least_change_taken_as_resolved": "7%"}, "dielectric constant κ": {"bar": "missed, with an error in a change of 37% (45% among films), against a bar of 15% and 90% for predicting no change", "least_change_taken_as_resolved": "57%"}, "Tauc gap": {"bar": "missed, with an error in a change of 23%, against a bar of 9% and 39% for predicting no change", "least_change_taken_as_resolved": "26%"}, "mean bond length": {"bar": "missed, with an error in a change of 2.7% among films, against a bar of 2% and 22% for predicting no change", "least_change_taken_as_resolved": "4%"}, "mean coordination number": {"bar": "missed, with an error in a change of 13% (15% among films), against a bar of 10% and 69% for predicting no change", "least_change_taken_as_resolved": "17%"}}}, "caution": "Some of these results are doubtful; see the notes after them.", "density_g_per_cm3": {"mean": 2.19, "standard_error": 0.049, "cells": 6}, "youngs_modulus_gpa": {"mean": 53.633, "standard_error": 3.176, "cells": 6}, "refractive_index": {"mean": 1.475, "standard_error": 0.011, "cells": 4}, "static_dielectric_constant": {"mean": 3.781, "standard_error": 0.052, "cells": 4}, "mean_coordination": {"mean": 3.838, "standard_error": 0.013, "cells": 6}, "mean_bond_length_angstrom": {"mean": 1.6, "standard_error": 0.001, "cells": 6}, "formation_energy_ev_per_atom": {"mean": -2.908, "standard_error": 0.009, "cells": 6}, "reuss_lower_bound_on_youngs_modulus_gpa": 43.145, "neighbours": {"B": {"O": {"number": 2.944, "median_distance_angstrom": 1.368}}, "O": {"B": {"number": 0.272, "median_distance_angstrom": 1.368}, "Si": {"number": 1.603, "median_distance_angstrom": 1.621}, "Ti": {"number": 0.133, "median_distance_angstrom": 1.819}}, "Si": {"O": {"number": 4.006, "median_distance_angstrom": 1.621}}, "Ti": {"O": {"number": 4.333, "median_distance_angstrom": 1.819}}}, "notes_on_the_results": {"known_limit": "Over the 6 cells of amorphous Si₇₆B₁₈Ti₆ oxide, 2 of the 36 B atoms have only two neighbours. The learned potential's fast quench often leaves such atoms, so boron's coordination here, and the properties that depend on it, needn't be a real glass's.", "remarks": ["HSE06's highest filled and lowest empty levels at Γ, which may be a defect's, lie 5.66, 5.42, 5.89, 5.52 eV apart in the cells. It puts the six levels on each side of the gap 1.38 eV further apart, on average, than r²SCAN does.", "No Tauc gap is given, since the fitted line ends below the cells' lowest transitions.", "The cells' own indices are 1.497, 1.484, 1.472, 1.447, and those cells' mean density is 2.130 g/cm³."]}, "run_times": ["melt and quench on the learned potential PET-MAD-S 1.6 (with VASP's single points, to correct its pressure), 6 runs (99 atoms): 7,109 to 9,586 s each on 4 vCPUs (AMD EPYC).", "r²SCAN+rVV10 relaxation in VASP, 6 runs (99 atoms): 323 to 1,065 s each on 16 vCPUs (AMD EPYC, Intel Xeon).", "r²SCAN response to a field in VASP, 4 runs (99 atoms): 1,176 to 2,073 s each on 16 vCPUs (AMD EPYC, Intel Xeon).", "r²SCAN response to a field in VASP (again, by damped steps, as the Born charges had missed their sum rule), 3 runs (99 atoms): 1,811 to 2,762 s each on 16 vCPUs (AMD EPYC).", "r²SCAN+rVV10 force constants in VASP, 4 runs (99 atoms): 562 to 1,006 s each on 16 vCPUs (AMD EPYC).", "r²SCAN+rVV10 elastic constants in VASP, 6 runs (99 atoms): 1,073 to 1,368 s each on 16 vCPUs (AMD EPYC, Intel Xeon).", "HSE06 levels in VASP, 4 runs (99 atoms): 119 to 188 s each on 16 vCPUs (AMD EPYC).", "r²SCAN optical spectrum in VASP, 4 runs (99 atoms): 424 to 794 s each on 16 vCPUs (AMD EPYC, Intel Xeon)."]}